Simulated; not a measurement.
{"formula": "Al2GeSe", "space_group": "I-42d", "property": "electric field gradients and quadrupole couplings", "method": {"name": "r²SCAN", "program": "dft", "known_error": "In our tests on 74 crystals, 83 quadrupole couplings of various elements lay typically 10% from the measured ones, and within 25% four times in five, though small ones can be far off."}, "notes": ["The gradients are for atoms at rest. Vzz is the tensor's principal value of largest size. A coupling is the size of eQVzz/h, for the isotope's tabulated quadrupole moment Q (Stone, IAEA, INDC(NDS)-0833, 2021).", "The remaining notes are on the crystal's structure and ground state.", "The gap in r²SCAN is typically 20 to 30% too narrow, by our tests."], "structure": {"cell": {"a": 5.723, "c": 11.576}, "sites": [["Al", "8d", 0.2316, 0.25, 0.125], ["Ge", "4a", 0, 0, 0], ["Se", "4b", 0, 0, 0.5]], "relaxed_in": "r²SCAN", "starting_structure": "a calculated one from the Alexandria database"}, "values": {"sites": {"Al": {"Vzz_1e21_V_per_m2": -4.89, "asymmetry": 0.47, "Vzz_axis": "at 33° to its shortest bond (to Ge)", "isotope": "27Al", "quadrupole_coupling_size_MHz": 17.3, "highest_NQR_line_MHz": 4.99}, "Ge": {"Vzz_1e21_V_per_m2": -0.64, "asymmetry": 0.0, "isotope": "73Ge", "quadrupole_coupling_size_MHz": 3.05, "highest_NQR_line_MHz": 0.509}, "Se": {"Vzz_1e21_V_per_m2": 1.07, "asymmetry": 0.0}}}, "ground_state": {"method": "r²SCAN", "program": "dft", "energy_above_hull_meV_per_atom": 13, "magnetic_order": "none"}, "notes_on_the_results": {"notes": ["By Löwdin's projections, Al's p orbital along the axis of Vzz holds 0.72 electrons, and the two across it 0.49 each on average. These counts move charge from anions to cations, so they compare only between sites with like neighbours, and to about 0.03 electron. They can explain a change of tens of percent in a gradient, but no smaller one."]}, "run_times": {"this_property": ["r²SCAN single point with electric field gradients (8 atoms, 200 k-points): 10 s on 4 vCPUs (Intel Xeon).", "r²SCAN single point (8 atoms, 200 k-points): 13 s on 4 vCPUs (Intel Xeon).", "Together these used 92 vCPU-seconds."]}}